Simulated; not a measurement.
{"formula": "VMoO5", "space_group": "P4/n", "property": "core-level shift in X-ray photoemission", "of": {"line": "Mo 3d", "reference": "molybdenum, in space group 229"}, "method": {"name": "r²SCAN without a U or spin–orbit coupling, with a core electron taken out of one atom in a supercell of 56 atoms, and the valence electrons relaxed (ΔSCF). Our own script subtracts the reference crystal's result", "program": "VASP 6.6.1, with our DFT code and pydefect 0.10.1 for a charged supercell's images", "known_error": "Our only tests on magnets were ten lines of Fe, Co, Ni, NiO, Co₃Sn₂S₂, CuBi₂O₄ and VN (to which r²SCAN gives moments), of which divalent Cu's lay 1.5 eV below the measured one, and the others from 0.7 below to 0.4 above, while in ionic oxides without moments most lines were about 1 eV too high."}, "notes": ["The hole leaves the supercell charged. The screening part includes a correction of +0.45 eV for its periodic images, with the electrons' permittivity of 4.4 to 5.5 that our DFT code gives in PBEsol+U.", "Counted from the valence band's top, as the known error's measurements of such crystals are too, a shift tells as much of that top as of the atom's charge. Counted from the Fermi level, as most spectra are, the line would lie higher by up to that top's real distance from the conduction band. The top is r²SCAN's, whose error differs between kinds of state, so a small shift between two crystals with unlike tops may be the functional's.", "A positive shift is a higher binding energy than the reference's. The initial-state part is from the level's depth in the ground state, and the screening part is positive where the hole is screened less well than in the reference. Satellites, vibrations and surfaces are left out.", "The level's depth is from the crystal's own cell, and the screening part from two runs of the supercell with the same settings, with the hole and without. There the hole's atom is a species of its own, and the others may have softer PAW files.", "The reference was calculated at its measured structure.", "The remaining notes are on the crystal's structure and ground state.", "A real form can lie above another if it is made at high pressure or temperature. DFT can also misrank two forms, as r²SCAN puts rutile above anatase, and hcp Co above bcc.", "r²SCAN+U+rVV10 can choose the wrong magnetic order, or give one to a crystal that really has none.", "A U can give moments to a compound with one d electron that really has none, as it does the metal SrVO₃, and VO₂, whose ions really pair."], "values": {"binding_energy_from_the_valence_band_top_eV": 231.05, "binding_energy_shift_eV": 3.15, "initial_state_part_eV": 1.84, "screening_part_eV": 1.31, "counted_from": "the valence band's top", "reference_counted_from": "the Fermi level"}, "structure": {"origin_choice": 2, "cell": {"a": 6.552, "c": 4.127}, "sites": [["V", "2c", 0.25, 0.25, 0.3434], ["Mo", "2a", 0.25, 0.75, 0], ["O", "2c", 0.25, 0.25, 0.7325], ["O", "8g", 0.0367, 0.6911, 0.7563]], "relaxed_in": "r²SCAN+U+rVV10 (U = 1 eV on V and 2.7 eV on Mo)", "starting_structure": "a measured one from the Crystallography Open Database"}, "ground_state": {"method": "r²SCAN+U+rVV10", "program": "our DFT code", "energy_above_hull_meV_per_atom": 21, "magnetic_order": "antiferromagnetic"}, "notes_on_the_results": {"notes": ["The spins were started in the crystal's antiferromagnetic order, but without its U. The reference, molybdenum, is calculated with no moments allowed, so any shift includes what the moments themselves do.", "The remaining notes are on the crystal's structure and ground state.", "The crystal lies 21 meV per atom above another structure of this formula, one from our own calculations in space group P4/n too but with its atoms arranged differently."]}, "run_times": {"this_property": ["Our DFT code, PBEsol+U DFPT permittivity and Born charges with their ground state (14 atoms, 128 k-points, 128-point k-mesh for the field's response in a reduced basis, spin-polarised): 2.8 min on 16 vCPUs (AMD EPYC).", "pydefect, image-charge correction: 2 s on 4 vCPUs (AMD EPYC).", "Its runs, timed or not, include those on its reference."]}}